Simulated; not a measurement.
{"formula": "Ca2GeO4", "space_group": "Pnma", "property": "infrared spectrum", "method": {"name": "r²SCAN, from the harmonic vibrations at Γ and the Born charges", "program": "dft", "known_error": "In our tests of r²SCAN on 200 measured infrared and Raman lines of 41 crystals, half of the frequencies were within 1.6% and nine in ten within 7%, soft ones worst, but no intensity was compared with a measurement."}, "notes": ["By symmetry, the optical modes are 11Ag + 7B1g + 11B2g + 7B3g, seen in Raman spectra alone; 13B1u + 9B2u + 13B3u, seen in infrared spectra alone; and 10Au, seen in neither.", "The lines are at their harmonic, transverse frequencies. Stability away from Γ wasn't calculated. Only some are described one by one, mostly the strongest. Intensities are areas, averaged over directions and for a mole of the formula as it's written. A relative one has the largest as 100, and is null where symmetry forbids the line. Brackets give the direction of the field that is absorbed. Only the main shares of the kinetic energy are given. A line with no motion named may still stretch bonds.", "The remaining notes are on the crystal's structure and ground state.", "The gap in r²SCAN is typically 20 to 30% too narrow, by our tests."], "caution": "Some of these results are doubtful; see the notes after them.", "structure": {"cell": {"a": 11.388, "b": 6.777, "c": 5.238}, "sites": [["Ca", "4a", 0, 0, 0], ["Ca", "4c", 0.2204, 0.25, 0.4923], ["Ge", "4c", 0.4039, 0.25, 0.9303], ["O", "4c", 0.0462, 0.25, 0.7125], ["O", "4c", 0.4072, 0.25, 0.2633], ["O", "8d", 0.1637, 0.5438, 0.2837]], "relaxed_in": "r²SCAN", "starting_structure": "a measured one from the Crystallography Open Database"}, "values": {"infrared_active_lines": 35, "strongest_line_cm-1": 674, "its_intensity_km_per_mol": 489, "total_intensity_km_per_mol": 3910, "highest_polar_longitudinal_frequency_cm-1": 810, "lines": [{"frequency_cm-1": 69, "symmetry": "Au", "relative_intensity": null, "raman_active": false, "kinetic_energy": "Ca 54%, Ge 23%, O 23%"}, {"frequency_cm-1": 283, "symmetry": "B1u (∥ c)", "relative_intensity": 71, "raman_active": false, "kinetic_energy": "Ca 66%, O 24%"}, {"frequency_cm-1": 359, "symmetry": "B2u (∥ b)", "relative_intensity": 97, "raman_active": false, "kinetic_energy": "O 81%", "motion": "bends GeO₄ groups"}, {"frequency_cm-1": 372, "symmetry": "B3u (∥ a)", "relative_intensity": 66, "raman_active": false, "kinetic_energy": "O 67%, Ge 21%", "motion": "bends GeO₄ groups"}, {"frequency_cm-1": 419, "symmetry": "B1u (∥ c)", "relative_intensity": 83, "raman_active": false, "kinetic_energy": "O 75%, Ge 20%", "motion": "bends GeO₄ groups"}, {"frequency_cm-1": 673, "symmetry": "B3u (∥ a)", "relative_intensity": 83, "raman_active": false, "kinetic_energy": "O 84%", "motion": "stretches Ge–O antisymmetrically"}, {"frequency_cm-1": 674, "symmetry": "B2u (∥ b)", "relative_intensity": 100, "raman_active": false, "kinetic_energy": "O 82%, Ge 17%", "motion": "stretches Ge–O antisymmetrically"}, {"frequency_cm-1": 727, "symmetry": "B1u (∥ c)", "relative_intensity": 33, "raman_active": false, "kinetic_energy": "O 88%", "motion": "stretches Ge–O"}, {"frequency_cm-1": 744, "symmetry": "B1u (∥ c)", "relative_intensity": 56, "raman_active": false, "kinetic_energy": "O 84%", "motion": "stretches Ge–O antisymmetrically"}, {"frequency_cm-1": 753, "symmetry": "B2g", "relative_intensity": null, "raman_active": true, "kinetic_energy": "O 82%, Ge 17%", "motion": "stretches Ge–O antisymmetrically"}], "all_absorbing_lines_cm-1": [97, 128, 133, 182, 184, 186, 195, 199, 200, 218, 246, 260, 282, 283, 291, 296, 307, 315, 345, 354, 359, 372, 382, 387, 417, 419, 424, 430, 673, 674, 727, 733, 736, 741, 744], "their_relative_intensities": [1, 0, 0, 0, 8, 2, 12, 0, 13, 5, 10, 17, 13, 71, 23, 3, 8, 26, 3, 11, 97, 66, 26, 1, 1, 83, 7, 1, 83, 100, 33, 14, 2, 2, 56]}, "ground_state": {"method": "r²SCAN", "program": "dft", "energy_above_hull_meV_per_atom": 0, "magnetic_order": "none"}, "notes_on_the_results": {"notes": ["The second strongest line, at 359 cm⁻¹, is 97% as strong as the strongest, so a small error could make them change places.", "The Born charges, as means over directions and each element's atoms, are 2.35 for Ca, 2.91 for Ge and −1.90 for O.", "The remaining notes are on the crystal's structure and ground state.", "Learned potentials relaxed some other structures of this formula and put them higher, and DFT didn't calculate them, so one may still be lower."]}, "run_times": {"this_property": ["r²SCAN DFPT Γ-point phonons, permittivity and Born charges with their ground state (28 atoms, 24 k-points, 96-point k-mesh for the field's response in a reduced basis): 12 min on 16 vCPUs (Intel Xeon)."]}}